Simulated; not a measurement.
{"conductor": "Ru (hcp)", "space_group": "P6_3/mmc (194)", "shape": "a free-standing (0001) film", "atoms_in_the_bare_cut's_repeat": "Ru8", "cover_on_the_upper_face": "O", "nominal_thickness_nm_at_r²SCAN's_lattice": 1.71, "series": ["The (0001) films of Ru (hcp), with O on the upper face", "Covers on the 1.71 nm (0001) film of Ru (hcp)"], "about": "The ballistic conductance counts the channels that are open along the current, with the atoms at rest. It's the most that this perfect periodic structure could pass, with ideal contacts, and isn't a resistivity: a real line conducts far less once it's longer than a mean free path, and roughness can scatter its surface's states most.", "method": "Plane-wave PAW DFT in VASP, in r²SCAN, PBEsol and RPBE, at 450 eV, with the datasets O and Ru_pv, about 13 Å of vacuum and no dipole correction. The structure is r²SCAN's, and in PBEsol and RPBE it's scaled evenly to that method's own bulk volume, without being relaxed again. The self-consistent run, which gives the work function, has a Gaussian smearing of 0.06 eV, and k-points that span 60 Å or more. In its fixed potential we took the bands and their slopes at 170 k-points in r²SCAN. Our own script then continued each level linearly across its cell of that mesh, found the chemical potential at 300 K, and averaged the number of open channels over the electrons' energies. The bulk's values are calculated likewise, along the same direction. The nominal thickness is that of a layer that holds the conductor's atoms at the bulk's mean volume for an atom. The adsorption energy is over the bare film and half of a molecule of O2, at 0 K and with no zero-point energy, so a negative one binds. 1 fΩ m² is 10⁻¹⁵ Ω m², and one quantum is 77.5 µS.", "structure_found_by": "It's a flat cut through the crystal. It keeps r²SCAN's bulk lattice along its plane, in the shortest repeat. PBEsol relaxed all its atoms, both as cut and from a shaken start with no symmetry. The shaken one ended no lower, to within 5 meV, so r²SCAN then relaxed the other. Longer repeats and other packings weren't searched, so it needn't be the lowest form, and a real film might reconstruct or break up. One O atom in each 2 of those repeats was then set on the upper face at 6 places in turn, and the whole film was shaken and relaxed in PBEsol. Those ended up to 0.37 eV apart, and r²SCAN relaxed the lowest, in any symmetry that it nearly had and that cost it no energy. Other coverages, other orders and starts beneath the face weren't tried. The cover has one atom in every 2 repeats of the bare film, or 7.9 per nm². It's perfectly ordered, so it changes the bands but scatters nothing. Its atoms lie 2.7 Å apart, in rows that are 4.7 Å apart and run at 60° to [11-20] and 30° to [1-100]. r²SCAN's relaxation has 0.1 eV of smearing, and k-points that span 40 Å or more. With those it also tried a start with parallel moments and one with mixed signs. No moment of 0.1 μB stayed that lowers the cell by 3 meV, so the final runs start with no spin.", "tests": "Our sums gave free electrons' exact conductance within 1% in one, two and three dimensions, but they can miscount at a node or a small gap, usually upwards, unless the mesh there is very fine. Several metals' bulk conductances are within about 1% of those that a second code, our DFT code, gave by another method, and CoSi's and CuAl2's within 3%. A finer mesh moved most tested bulks' by at most about 1%. In seven films, of Cu, Ru, Mo, NiAl, MoP, CoSi and NbAs, a cutoff of 600 eV, 5 Å more vacuum, denser k-points or a finer mesh for the bands moved r²SCAN's conductance by at most 1.1%, its excess energy by 0.4% and its work function by 0.03 eV (0.7%). ", "lab_check": "The conductance hasn't been checked against measurements. The work functions missed our check, on 24 clean faces of ten elements, in films of 1.5 nm or more, against Derry, Kern and Worth's recommended values (as arXiv:1902.07811 quotes them). On average r²SCAN's were 0.28 eV (5.9%) off, PBEsol's 0.20 eV (4.2%) and RPBE's 0.41 eV (8.7%), mostly too low, where our mark was 5%. Their changes between faces were 38 to 43% off, against a mark of 35%, though about 89% had the right sign.", "results": {"r²SCAN": {"ballistic_conductance_along": {"[11-20]": {"in_quanta_of_2e2_over_h_per_nm_of_width": 26.6, "per_area_of_the_cross_section_per_fOhm_m2": 1.21, "the_bulk's_per_fOhm_m2": 1.46, "over_the_bulk's": 0.83, "over_the_bare_film's": 0.8, "quanta_with_the_chemical_potential_shifted_by_eV": {"-0.2": 27.5, "-0.1": 26.8, "+0.1": 28.3, "+0.2": 28.8}, "conductivity_over_the_bulk's_if_all_states_had_one_lifetime": 0.581}, "[1-100]": {"in_quanta_of_2e2_over_h_per_nm_of_width": 28.4, "per_area_of_the_cross_section_per_fOhm_m2": 1.29, "the_bulk's_per_fOhm_m2": 1.41, "over_the_bulk's": 0.917, "over_the_bare_film's": 0.862, "quanta_with_the_chemical_potential_shifted_by_eV": {"-0.2": 29.6, "-0.1": 28.5, "+0.1": 30.0, "+0.2": 29.9}, "conductivity_over_the_bulk's_if_all_states_had_one_lifetime": 0.662}}, "density_of_states_at_the_chemical_potential_per_eV_and_atom_of_the_conductor": 0.886, "the_bulk's_density_of_states": 0.771, "mean_of_the_two_faces'_work_functions_eV": 5.39, "adsorption_energy_eV_per_atom": -2.83}, "PBEsol": {"lengths_scaled_by": 0.9942, "ballistic_conductance_along": {"[11-20]": {"in_quanta_of_2e2_over_h_per_nm_of_width": 26.9, "per_area_of_the_cross_section_per_fOhm_m2": 1.23, "the_bulk's_per_fOhm_m2": 1.47, "over_the_bulk's": 0.835, "over_the_bare_film's": 0.796, "quanta_with_the_chemical_potential_shifted_by_eV": {"-0.2": 27.4, "-0.1": 26.7, "+0.1": 28.6, "+0.2": 28.9}, "conductivity_over_the_bulk's_if_all_states_had_one_lifetime": 0.588}, "[1-100]": {"in_quanta_of_2e2_over_h_per_nm_of_width": 28.7, "per_area_of_the_cross_section_per_fOhm_m2": 1.31, "the_bulk's_per_fOhm_m2": 1.42, "over_the_bulk's": 0.925, "over_the_bare_film's": 0.859, "quanta_with_the_chemical_potential_shifted_by_eV": {"-0.2": 29.7, "-0.1": 28.7, "+0.1": 30.2, "+0.2": 30.1}, "conductivity_over_the_bulk's_if_all_states_had_one_lifetime": 0.669}}, "density_of_states_at_the_chemical_potential_per_eV_and_atom_of_the_conductor": 0.902, "the_bulk's_density_of_states": 0.777, "mean_of_the_two_faces'_work_functions_eV": 5.42, "adsorption_energy_eV_per_atom": -2.91}, "RPBE": {"lengths_scaled_by": 1.0099, "ballistic_conductance_along": {"[11-20]": {"in_quanta_of_2e2_over_h_per_nm_of_width": 26.6, "per_area_of_the_cross_section_per_fOhm_m2": 1.19, "the_bulk's_per_fOhm_m2": 1.43, "over_the_bulk's": 0.833, "over_the_bare_film's": 0.801, "quanta_with_the_chemical_potential_shifted_by_eV": {"-0.2": 27.1, "-0.1": 26.8, "+0.1": 28.3, "+0.2": 28.8}, "conductivity_over_the_bulk's_if_all_states_had_one_lifetime": 0.58}, "[1-100]": {"in_quanta_of_2e2_over_h_per_nm_of_width": 28.3, "per_area_of_the_cross_section_per_fOhm_m2": 1.27, "the_bulk's_per_fOhm_m2": 1.38, "over_the_bulk's": 0.92, "over_the_bare_film's": 0.864, "quanta_with_the_chemical_potential_shifted_by_eV": {"-0.2": 29.3, "-0.1": 28.6, "+0.1": 29.9, "+0.2": 29.9}, "conductivity_over_the_bulk's_if_all_states_had_one_lifetime": 0.66}}, "density_of_states_at_the_chemical_potential_per_eV_and_atom_of_the_conductor": 0.987, "the_bulk's_density_of_states": 0.845, "mean_of_the_two_faces'_work_functions_eV": 5.18, "adsorption_energy_eV_per_atom": -2.37}}, "agreement_on_the_conductance_per_area": {"[11-20]": {"range_across_methods_as_percent_of_their_mean": 3, "it_is": "below the bulk's in every method"}, "[1-100]": {"range_across_methods_as_percent_of_their_mean": 3, "it_is": "below the bulk's in every method"}}, "inside_the_film": {"about": "In r²SCAN. The shares of the conductance along [11-20] weigh each state by its projections on the atoms' spheres, which favour d orbitals.", "layers": 8, "spacings_of_the_top_layers_in_the_bulk_and_here_A": [[2.132, 2.119], [2.132, 2.152], [2.132, 2.132]], "the_cover": {"atoms_per_nm2": 7.9, "height_over_the_conductor's_highest_atom_A": 1.16, "bonds_within_1.25_times_its_shortest_A": {"Ru": [1.98, 2.0, 2.0]}, "percent_of_the_conductance": 0.9}, "percent_of_the_conductance_by_layer_from_the_top": [["Ru2", 13.5], ["Ru2", 12.4], ["Ru2", 10.2], ["Ru2", 11.9], ["Ru2", 11.7], ["Ru2", 11.3], ["Ru2", 11.7], ["Ru2", 16.3]]}, "structure_in_r²SCAN": {"repeat_A": [[4.063, 2.3457, 0.0], [-1.3543, 2.3458, 0.0]], "currents'_directions": {"[11-20]": [1.0, 0.0, 0.0], "[1-100]": [0.0, -1.0, 0.0]}, "atoms_A": [["Ru", 2.684, 1.582, 7.548], ["Ru", 1.332, 0.801, 9.594], ["Ru", 2.686, 1.583, 11.734], ["Ru", 1.334, 0.802, 13.882], ["Ru", 2.69, 1.585, 16.006], ["Ru", 1.338, 0.805, 18.128], ["Ru", 2.705, 1.594, 20.285], ["Ru", 1.281, 0.772, 22.386], ["Ru", 4.043, 3.93, 7.553], ["Ru", 2.687, 3.148, 9.605], ["Ru", 4.039, 3.928, 11.746], ["Ru", 2.688, 3.148, 13.895], ["Ru", 4.038, 3.927, 16.03], ["Ru", 2.696, 3.153, 18.171], ["Ru", 4.033, 3.924, 20.317], ["Ru", 2.737, 3.176, 22.455], ["O", 2.629, 1.55, 23.612]]}, "run_times": ["r²SCAN relaxation of a bulk crystal, in VASP, 2 runs (2 atoms): 24 to 67 s each on 16 vCPUs (AMD EPYC).", "r²SCAN bands of a bulk crystal, in VASP (2 atoms): 178 s on 16 vCPUs (AMD EPYC).", "PBEsol relaxation of a bulk crystal, in VASP, 2 runs (2 atoms): 9 to 29 s each on 16 vCPUs (AMD EPYC).", "PBEsol bands of a bulk crystal, in VASP (2 atoms): 74 s on 16 vCPUs (AMD EPYC).", "RPBE relaxation of a bulk crystal, in VASP, 2 runs (2 atoms): 18 to 44 s each on 16 vCPUs (AMD EPYC, Intel Xeon).", "RPBE bands of a bulk crystal, in VASP (2 atoms): 67 s on 16 vCPUs (AMD EPYC).", "PBEsol relaxation of a film, in VASP, 9 runs (8 to 17 atoms): 135 to 2,960 s each on 16 vCPUs (AMD EPYC, Intel Xeon).", "r²SCAN relaxation of a film, in VASP, 2 runs (8 to 17 atoms): 361 to 2,244 s each on 16 vCPUs (AMD EPYC).", "r²SCAN single point of a film, in VASP, 5 runs (8 to 17 atoms): 322 to 2,037 s each on 16 vCPUs (AMD EPYC).", "r²SCAN bands of a film, in VASP, 2 runs (8 to 17 atoms): 538 to 4,304 s each on 16 vCPUs (AMD EPYC).", "r²SCAN single point of a bulk crystal, in VASP (2 atoms): 41 s on 16 vCPUs (AMD EPYC).", "PBEsol bands of a film, in VASP, 2 runs (8 to 17 atoms): 246 to 1,428 s each on 16 vCPUs (AMD EPYC, Intel Xeon).", "PBEsol single point of a bulk crystal, in VASP (2 atoms): 17 s on 16 vCPUs (AMD EPYC).", "RPBE bands of a film, in VASP, 2 runs (8 to 17 atoms): 246 to 1,775 s each on 16 vCPUs (AMD EPYC, Intel Xeon).", "RPBE single point of a bulk crystal, in VASP (2 atoms): 25 s on 16 vCPUs (Intel Xeon).", "PBEsol relaxation of a film, in VASP, which ended unfinished (17 atoms): 5,366 s on 16 vCPUs (AMD EPYC).", "r²SCAN relaxation of a molecule, in VASP, 2 runs (2 atoms): 24 to 63 s each on 16 vCPUs (AMD EPYC).", "r²SCAN single point of a molecule, in VASP (2 atoms): 34 s on 16 vCPUs (AMD EPYC).", "PBEsol single point of a film, in VASP (8 atoms): 175 s on 16 vCPUs (Intel Xeon).", "PBEsol relaxation of a molecule, in VASP, 2 runs (2 atoms): 14 to 30 s each on 16 vCPUs (AMD EPYC).", "PBEsol single point of a molecule, in VASP (2 atoms): 14 s on 16 vCPUs (AMD EPYC).", "RPBE single point of a film, in VASP (8 atoms): 202 s on 16 vCPUs (AMD EPYC).", "RPBE relaxation of a molecule, in VASP, 2 runs (2 atoms): 17 to 28 s each on 16 vCPUs (AMD EPYC).", "RPBE single point of a molecule, in VASP (2 atoms): 13 s on 16 vCPUs (AMD EPYC)."]}